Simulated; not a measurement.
{"formula": "YHfCo4", "space_group": "F-43m", "property": "electric field gradients and quadrupole couplings", "method": {"name": "r²SCAN", "program": "dft", "known_error": "In our tests on 74 crystals, none a known magnet or with a U, 83 quadrupole couplings lay typically 10% from the measured ones, but small ones can be far off, and in four salts with nearly degenerate d orbitals Fe's Mössbauer splittings were mostly 1.6 to 3 times too large."}, "notes": ["The gradients are for atoms at rest. Vzz is the tensor's principal value of largest size. A coupling is the size of eQVzz/h, for the isotope's tabulated quadrupole moment Q (Stone, IAEA, INDC(NDS)-0833, 2021).", "Spin–orbit coupling is left out, which can move the gradients at and beside Hf. In our tests it moved some heavy elements' by next to nothing, and Bi's in Bi₂Se₃ by over half.", "The gradients are those of the magnetic state, whose order, uneven filling of the orbitals or slight distortion can give a site a gradient or an asymmetry that the structure's symmetry forbids. Where it makes a site's atoms differ, the largest is given. An NQR line leaves out the hyperfine field of that order, which would split it.", "The remaining notes are on the crystal's structure and ground state.", "r²SCAN puts the magnetic metals Cr, Fe and Co too low in energy beside many of their compounds, so one that has been made can seem unstable, most of all where that element is among its competing phases.", "r²SCAN can give a metal moments that are too large, or that the real one lacks, and can choose the wrong order."], "structure": {"cell": {"a": 7.023}, "sites": [["Y", "4a", 0, 0, 0], ["Hf", "4c", 0.25, 0.25, 0.25], ["Co", "16e", 0.6244, 0.6244, 0.6244]], "relaxed_in": "r²SCAN", "starting_structure": "a calculated one from the Alexandria database"}, "values": {"sites": {"Y": {"Vzz_1e21_V_per_m2": 0.0}, "Hf": {"Vzz_1e21_V_per_m2": 0.0}, "Co": {"Vzz_1e21_V_per_m2": -4.54, "asymmetry": 0.0, "Vzz_axis": "along ⟨111⟩", "isotope": "59Co", "quadrupole_coupling_size_MHz": 46.1, "highest_NQR_line_MHz": 9.88}}}, "ground_state": {"method": "r²SCAN", "program": "dft", "energy_above_hull_meV_per_atom": 98, "magnetic_order": "ferromagnetic"}, "notes_on_the_results": {"notes": ["Among the atoms of Co, Vzz lies along 4 different directions.", "By Löwdin's projections, Co's d orbitals hold 7.81 electrons, and dxy + dx²−y² − (dxz + dyz)/2 − dz² is +0.02, with z along the axis of Vzz. These counts move charge from anions to cations, so they compare only between sites with like neighbours, and to about 0.03 electron. A positive imbalance makes Vzz more positive, but uneven p orbitals, which aren't counted, often outweigh it."]}, "run_times": {"this_property": ["r²SCAN single point with electric field gradients (6 atoms, 17×17×17 k-mesh, spin-polarised): 45 s on 16 vCPUs (AMD EPYC).", "r²SCAN single point with electric field gradients (6 atoms, 13×13×13 k-mesh, spin-polarised): 89 s on 4 vCPUs (AMD EPYC).", "r²SCAN single point (6 atoms, 1,024 k-points, spin-polarised): 38 s on 4 vCPUs (AMD EPYC).", "Together these used 20 vCPU-minutes."]}}